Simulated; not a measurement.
{"material": "amorphous Ga₀.₆Ca₀.₄O₁.₁₁N₀.₁₂ on GaN", "family": "amorphous insulators on GaN and silicon carbide", "design": {"channel": "GaN", "host": "Ga", "guest": "Ca", "share": 0.4, "nitrogen": 0.1}, "what": "one cell of amorphous Ga₀.₆Ca₀.₄O₁.₁₁N₀.₁₂", "formula": "Ca22Ga33N7O61", "method": "Quenched from the melt with the learned potential PET-MAD, which also gave the vibrations, and relaxed with its cell in r²SCAN (our DFT code). The gap with vibrations is from one snapshot, so its difference from the gap at rest is noisy. A gap is at Γ. It passes over one filled level for every 20 anions, and up to as many empty ones that are spread over fewer than ten atoms. The optical permittivity is from r²SCAN in VASP.", "check_against_measurements": {"summary": "Barriers for holes were compared with 18 photoemission values from three groups, mostly of simple oxides on GaN. A change of insulator within one group's values was 0.63 eV off, against 1.03 eV for predicting no change, but among the metal oxides alone it was hardly better than predicting no change. Barriers for electrons failed the same check (1.6 eV off, no better than no change), and oxynitrides, the interface's own dipole and the other properties are unchecked.", "properties": {"barrier for holes": {"bar": "missed, with an error in a change of 0.63 eV, where 0.5 was allowed and predicting no change gives 1.03", "least_change_taken_as_resolved": "0.65 eV"}}, "failed": {"barrier for electrons": "an error in a change of 1.63 eV, against a bar of 0.50 and 1.60 for predicting no change"}}, "known_limit": "Against 12 measured cases on GaN and SiC, ten of this method's conduction edges were within about 0.8 eV, as often high as low. MgO's was about 3 eV too low, and that of an oxide of Al and Ti 1.5 eV too high. So a change in the barrier for electrons between insulators was no better than predicting none.", "caveats": ["By our own rule, a cell is partly crystallised if its cations' strongest Bragg peak is over half a perfect crystal's. Glassy ones have 0.15 to 0.4 of it, and some lie between.", "The hybrid's gaps of these glasses can miss those of real films by about 2 eV either way. Silica's is 9.9 eV against a measured 8.9 (Afanas'ev and Stesmans, 2000), and MgO's barriers on GaN are 2.3 eV for holes and 0.1 for electrons, against a measured 1.2 and 2.8 (Supardan and colleagues, 2019)."], "quench_ps": 13.8, "partly_crystallised": false, "density_g_cm3": 4.106, "optical_permittivity_zz": 3.404, "gap_ev": {"r2scan": 2.951, "hse06": 3.92, "dielectric_dependent_pbe0": 5.032, "dielectric_dependent_pbe0_with_vibrations": 4.638}, "cations": {"Ca": {"anions_around": 5.909, "median_bond_angstrom": 2.372}, "Ga": {"anions_around": 4.091, "median_bond_angstrom": 1.885}}, "largest_force_left_ev_angstrom": 0.022, "structure_from_learned_potential": {"lattice_angstrom": [[12.055, 0.0, 0.0], [0.0, 12.055, 0.0], [0.0, 0.0, 12.055]], "sites_fractional": [["O", 0.0273, 0.8882, 0.5706], ["Ga", 0.9628, 0.3521, 0.8467], ["N", 0.846, 0.2727, 0.7669], ["O", 0.8792, 0.0939, 0.9703], ["Ca", 0.5143, 0.1999, 0.9301], ["O", 0.8936, 0.4461, 0.9443], ["Ca", 0.7671, 0.8915, 0.2352], ["O", 0.074, 0.3032, 0.2075], ["Ca", 0.1126, 0.6939, 0.2804], ["O", 0.3393, 0.3645, 0.7514], ["O", 0.8037, 0.3249, 0.523], ["O", 0.5768, 0.6334, 0.0517], ["Ga", 0.1232, 0.5556, 0.7385], ["N", 0.8634, 0.6759, 0.4963], ["Ca", 0.2389, 0.8716, 0.539], ["N", 0.4067, 0.352, 0.5251], ["Ca", 0.512, 0.5324, 0.8885], ["Ca", 0.9039, 0.4908, 0.5776], ["Ca", 0.8036, 0.906, 0.9063], ["Ca", 0.9661, 0.4851, 0.1168], ["Ga", 0.667, 0.9882, 0.6773], ["Ga", 0.3424, 0.1327, 0.4523], ["Ga", 0.891, 0.2397, 0.6107], ["Ga", 0.4394, 0.2614, 0.6879], ["O", 0.2654, 0.8803, 0.0002], ["Ca", 0.0544, 0.0831, 0.8843], ["Ga", 0.0019, 0.2389, 0.0833], ["O", 0.592, 0.0457, 0.2111], ["Ca", 0.5786, 0.679, 0.3849], ["O", 0.6807, 0.4334, 0.1264], ["O", 0.7778, 0.8905, 0.6283], ["Ga", 0.7104, 0.3694, 0.7559], ["O", 0.0589, 0.658, 0.0993], ["O", 0.2074, 0.0564, 0.4098], ["Ga", 0.4575, 0.1372, 0.2196], ["O", 0.0098, 0.6403, 0.6805], ["Ga", 0.9293, 0.7351, 0.1107], ["Ca", 0.7049, 0.1939, 0.1608], ["O", 0.7124, 0.5898, 0.28], ["O", 0.838, 0.0626, 0.2241], ["O", 0.0608, 0.2816, 0.9427], ["O", 0.425, 0.1237, 0.759], ["Ga", 0.6984, 0.5857, 0.1223], ["Ga", 0.7489, 0.7812, 0.5219], ["N", 0.3405, 0.2421, 0.5656], ["O", 0.199, 0.5602, 0.867], ["O", 0.9458, 0.4963, 0.3265], ["O", 0.2466, 0.1116, 0.9141], ["O", 0.6837, 0.4526, 0.8839], ["O", 0.4966, 0.5388, 0.6825], ["O", 0.2946, 0.6523, 0.1574], ["Ca", 0.2115, 0.7, 0.9958], ["Ga", 0.6252, 0.5404, 0.5903], ["O", 0.2333, 0.5416, 0.3639], ["O", 0.6271, 0.6938, 0.567], ["O", 0.1235, 0.7103, 0.4685], ["O", 0.1412, 0.1369, 0.7012], ["Ga", 0.7874, 0.1594, 0.8667], ["N", 0.4617, 0.4402, 0.2558], ["Ga", 0.7593, 0.3766, 0.0039], ["O", 0.4549, 0.0229, 0.0006], ["Ga", 0.6039, 0.7498, 0.9556], ["Ga", 0.8583, 0.6241, 0.3472], ["Ga", 0.4505, 0.0123, 0.6396], ["O", 0.8966, 0.0896, 0.5918], ["Ga", 0.3718, 0.4639, 0.6337], ["Ga", 0.6264, 0.4399, 0.2951], ["Ca", 0.1143, 0.3954, 0.3742], ["O", 0.0257, 0.2845, 0.5181], ["O", 0.2798, 0.352, 0.1087], ["N", 0.2962, 0.1014, 0.1745], ["O", 0.4736, 0.7285, 0.8739], ["O", 0.9098, 0.7438, 0.2641], ["O", 0.5932, 0.0735, 0.5728], ["O", 0.8987, 0.8784, 0.0729], ["Ga", 0.5334, 0.9468, 0.1083], ["O", 0.6469, 0.8664, 0.0518], ["Ca", 0.6206, 0.2685, 0.499], ["Ga", 0.2952, 0.0256, 0.0321], ["Ca", 0.0673, 0.093, 0.5238], ["Ga", 0.9239, 0.0278, 0.1065], ["O", 0.6022, 0.4837, 0.4513], ["O", 0.7462, 0.5009, 0.6765], ["O", 0.4405, 0.3844, 0.9615], ["Ca", 0.4831, 0.7317, 0.6803], ["Ga", 0.4351, 0.3695, 0.1119], ["O", 0.0602, 0.0944, 0.0949], ["Ca", 0.2507, 0.3756, 0.9233], ["O", 0.5372, 0.9083, 0.7119], ["O", 0.2192, 0.8513, 0.2793], ["Ca", 0.1703, 0.3122, 0.6437], ["O", 0.2198, 0.5132, 0.6112], ["O", 0.3928, 0.9871, 0.4994], ["O", 0.8681, 0.307, 0.1197], ["Ca", 0.8693, 0.31, 0.3404], ["Ga", 0.2209, 0.2468, 0.1994], ["O", 0.0387, 0.4217, 0.7335], ["Ca", 0.4055, 0.8972, 0.8654], ["O", 0.445, 0.8926, 0.2206], ["N", 0.4664, 0.1814, 0.3669], ["Ga", 0.2464, 0.6227, 0.4976], ["O", 0.6799, 0.8442, 0.3965], ["O", 0.3078, 0.9487, 0.7072], ["Ga", 0.3564, 0.5591, 0.2684], ["O", 0.9539, 0.9478, 0.8042], ["Ga", 0.4067, 0.3328, 0.3683], ["Ga", 0.3499, 0.7795, 0.2278], ["Ga", 0.268, 0.0851, 0.7649], ["O", 0.8319, 0.6264, 0.0616], ["Ca", 0.5546, 0.9906, 0.3982], ["O", 0.5103, 0.2351, 0.1176], ["O", 0.6894, 0.3041, 0.3178], ["Ga", 0.9997, 0.7348, 0.5552], ["Ca", 0.8163, 0.5946, 0.8474], ["O", 0.4079, 0.6874, 0.3374], ["O", 0.3363, 0.7163, 0.5702], ["O", 0.5888, 0.2954, 0.6997], ["Ga", 0.237, 0.9984, 0.2736], ["O", 0.7216, 0.744, 0.8625], ["O", 0.7062, 0.0446, 0.8118], ["O", 0.2592, 0.2875, 0.3432], ["O", 0.6966, 0.2385, 0.9637], ["Ga", 0.9195, 0.9524, 0.6615]]}, "structure_after_r2scan": {"lattice_angstrom": [[11.954, -0.378, -0.195], [-0.378, 12.086, -0.168], [-0.195, -0.168, 11.933]], "sites_fractional": [["O", 0.025, 0.8898, 0.5819], ["Ga", 0.9574, 0.3621, 0.8411], ["N", 0.8349, 0.2821, 0.7559], ["O", 0.8847, 0.1292, 0.9694], ["Ca", 0.4876, 0.1941, 0.9351], ["O", 0.8889, 0.4558, 0.9369], ["Ca", 0.7868, 0.9151, 0.2362], ["O", 0.0495, 0.3106, 0.2016], ["Ca", 0.1108, 0.6809, 0.2917], ["O", 0.3471, 0.3728, 0.7511], ["O", 0.8139, 0.3186, 0.5105], ["O", 0.5797, 0.6445, 0.0552], ["Ga", 0.1231, 0.5585, 0.7419], ["N", 0.8633, 0.6754, 0.4996], ["Ca", 0.2398, 0.8754, 0.5276], ["N", 0.3282, 0.3558, 0.51], ["Ca", 0.5056, 0.5314, 0.8843], ["Ca", 0.9029, 0.4905, 0.5687], ["Ca", 0.8209, 0.9285, 0.9331], ["Ca", 0.9697, 0.4811, 0.1186], ["Ga", 0.6759, 0.9851, 0.6778], ["Ga", 0.3385, 0.1249, 0.4497], ["Ga", 0.8919, 0.236, 0.6058], ["Ga", 0.4377, 0.2683, 0.682], ["O", 0.2623, 0.8668, 0.9867], ["Ca", 0.062, 0.0983, 0.8918], ["Ga", 0.9685, 0.2352, 0.0694], ["O", 0.5864, 0.0522, 0.2187], ["Ca", 0.5853, 0.711, 0.3398], ["O", 0.6609, 0.435, 0.114], ["O", 0.7778, 0.8815, 0.6354], ["Ga", 0.708, 0.3794, 0.7432], ["O", 0.057, 0.6618, 0.1074], ["O", 0.2035, 0.0412, 0.421], ["Ga", 0.4445, 0.132, 0.224], ["O", 0.0095, 0.6437, 0.693], ["Ga", 0.9333, 0.7425, 0.1196], ["Ca", 0.6898, 0.2009, 0.1447], ["O", 0.7082, 0.583, 0.2826], ["O", 0.8785, 0.0859, 0.2362], ["O", 0.0525, 0.2955, 0.9394], ["O", 0.4288, 0.1331, 0.7516], ["Ga", 0.6973, 0.5847, 0.1212], ["Ga", 0.7551, 0.7809, 0.5148], ["N", 0.333, 0.241, 0.5624], ["O", 0.1979, 0.5569, 0.8747], ["O", 0.9489, 0.5033, 0.3271], ["O", 0.2655, 0.105, 0.9185], ["O", 0.6777, 0.4611, 0.8726], ["O", 0.4978, 0.542, 0.6671], ["O", 0.2969, 0.6454, 0.1695], ["Ca", 0.2093, 0.6922, 0.0079], ["Ga", 0.6225, 0.5395, 0.5711], ["O", 0.2292, 0.5393, 0.3729], ["O", 0.6243, 0.6885, 0.5328], ["O", 0.1213, 0.7081, 0.4801], ["O", 0.1431, 0.1417, 0.7126], ["Ga", 0.783, 0.1725, 0.8618], ["N", 0.4508, 0.4351, 0.2574], ["Ga", 0.7465, 0.385, 0.994], ["O", 0.46, 0.0028, 0.0037], ["Ga", 0.6189, 0.7567, 0.9582], ["Ga", 0.8597, 0.6228, 0.3484], ["Ga", 0.4566, 0.015, 0.641], ["O", 0.8959, 0.085, 0.6067], ["Ga", 0.3649, 0.4661, 0.6279], ["Ga", 0.6207, 0.433, 0.2922], ["Ca", 0.1252, 0.3765, 0.3758], ["O", 0.0284, 0.2689, 0.5155], ["O", 0.266, 0.328, 0.097], ["N", 0.2941, 0.0722, 0.1801], ["O", 0.4908, 0.7275, 0.8659], ["O", 0.9095, 0.7476, 0.2726], ["O", 0.6069, 0.0729, 0.5756], ["O", 0.9244, 0.8927, 0.0974], ["Ga", 0.5402, 0.9389, 0.1165], ["O", 0.6639, 0.8779, 0.0618], ["Ca", 0.6308, 0.2628, 0.4853], ["Ga", 0.2998, 0.008, 0.0349], ["Ca", 0.0652, 0.084, 0.5291], ["Ga", 0.0051, 0.0166, 0.1858], ["O", 0.5961, 0.4485, 0.4497], ["O", 0.7457, 0.509, 0.664], ["O", 0.4335, 0.3846, 0.9647], ["Ca", 0.5009, 0.7314, 0.6679], ["Ga", 0.4207, 0.3613, 0.1131], ["O", 0.0774, 0.1247, 0.0913], ["Ca", 0.2417, 0.3768, 0.9203], ["O", 0.5376, 0.9115, 0.7112], ["O", 0.2323, 0.8402, 0.3023], ["Ca", 0.1715, 0.3132, 0.64], ["O", 0.2203, 0.5257, 0.6213], ["O", 0.4013, 0.9896, 0.4968], ["O", 0.8471, 0.3198, 0.1085], ["Ca", 0.8769, 0.2947, 0.3215], ["Ga", 0.1906, 0.2209, 0.1753], ["O", 0.0367, 0.4218, 0.724], ["Ca", 0.3986, 0.8795, 0.8562], ["O", 0.4858, 0.8497, 0.2297], ["N", 0.462, 0.188, 0.3712], ["Ga", 0.2477, 0.6296, 0.5059], ["O", 0.6979, 0.8604, 0.3945], ["O", 0.3082, 0.9534, 0.7012], ["Ga", 0.3544, 0.5534, 0.28], ["O", 0.9639, 0.9507, 0.8192], ["Ga", 0.3892, 0.327, 0.3649], ["Ga", 0.3541, 0.7735, 0.2522], ["Ga", 0.2693, 0.083, 0.765], ["O", 0.8317, 0.6293, 0.0651], ["Ca", 0.5621, 0.9914, 0.4003], ["O", 0.4959, 0.2303, 0.1199], ["O", 0.6908, 0.3032, 0.3029], ["Ga", 0.0009, 0.7357, 0.5672], ["Ca", 0.8241, 0.6081, 0.8439], ["O", 0.4089, 0.679, 0.362], ["O", 0.3371, 0.7312, 0.5824], ["O", 0.5841, 0.3131, 0.6688], ["Ga", 0.1891, 0.9844, 0.2717], ["O", 0.741, 0.7582, 0.8735], ["O", 0.7216, 0.0389, 0.8145], ["O", 0.2453, 0.2597, 0.3195], ["O", 0.678, 0.2431, 0.9473], ["Ga", 0.921, 0.9509, 0.6763]]}, "run_times": ["r²SCAN and HSE06 on the channel's crystal in our DFT code (4 atoms): 11 s on 16 vCPUs (Intel Xeon).", "melt, quench and vibrations of the glass with PET-MAD, 6 runs (123 atoms): 1,200 to 4,309 s each on 4 vCPUs (AMD EPYC, Intel Xeon).", "r²SCAN relaxation of the glass in our DFT code, 6 runs (123 atoms): 210 to 453 s each on 16 vCPUs (AMD EPYC, Intel Xeon).", "levels of the glass in our DFT code, once with HSE06 and twice with dielectric-dependent PBE0, 6 runs (123 atoms): 663 to 2,049 s each on 16 vCPUs (Intel Xeon).", "melt and quench of the insulator on the channel with PET-MAD, 10 runs (304 atoms): 701 to 2,039 s each on 16 vCPUs (AMD EPYC, Intel Xeon).", "r²SCAN relaxation of the stack in our DFT code, 10 runs (394 atoms): 457 to 940 s each on 16 vCPUs (Intel Xeon)."]}